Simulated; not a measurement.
{"formula": "Mg2SnSiP4", "space_group": "I-4", "property": "shifts of the vibrations at Γ with pressure", "method": {"name": "harmonic modes at Γ, from force constants by perturbation theory in r²SCAN, in cells with 2% less and more volume, with the shape and atoms relaxed", "program": "The DFT code, with our own scripts for the modes and their slopes", "known_error": "In our tests on 14 insulators without moments, half of 62 measured slopes, all under 10 cm⁻¹ per GPa, were met within 0.4, and nine in ten within 1.1."}, "notes": ["A Grüneisen parameter is −d ln ν/d ln V, and a slope is that times the frequency over the bulk modulus, both at zero pressure and 0 K.", "In our tests, two codes' Grüneisen parameters differed by up to 0.15 for lines above 170 cm⁻¹, and mostly by up to 0.4 for those from 90 to 150, and none under 90 was compared. For a line near 90 cm⁻¹ that pressure softens fast, they were −5.9 and −4.4.", "Polar modes are taken at their transverse frequencies.", "The values leave out spin–orbit coupling.", "The remaining notes are on the crystal's structure and ground state.", "The gap in r²SCAN is typically 20 to 30% too narrow, by our tests."], "values": {"highest_mode_slope_cm-1_per_GPa": 8.6, "highest_mode_gruneisen_parameter": 1.31, "least_gruneisen_parameter_of_modes_from_50_cm-1": -1.3, "modes": [{"frequency_cm-1": 110, "symmetry": "E", "allowed_in": "Raman and infrared", "gruneisen_parameter": -1.3, "slope_cm-1_per_GPa": -2.1, "kinetic_energy_and_motion": "P 41%, Mg 27%, Sn 26%"}, {"frequency_cm-1": 124, "symmetry": "B", "allowed_in": "Raman and infrared", "gruneisen_parameter": -0.2, "slope_cm-1_per_GPa": -0.4, "kinetic_energy_and_motion": "Sn 41%, Mg 33%, P 26%"}, {"frequency_cm-1": 161, "symmetry": "E", "allowed_in": "Raman and infrared", "gruneisen_parameter": -0.3, "slope_cm-1_per_GPa": -0.7, "kinetic_energy_and_motion": "P 41%, Mg 29%, Sn 18%"}, {"frequency_cm-1": 173, "symmetry": "B", "allowed_in": "Raman and infrared", "gruneisen_parameter": -0.2, "slope_cm-1_per_GPa": -0.5, "kinetic_energy_and_motion": "Mg 56%, P 26%, Si 18%"}, {"frequency_cm-1": 274, "symmetry": "A", "allowed_in": "Raman", "gruneisen_parameter": 1.01, "slope_cm-1_per_GPa": 4.0, "kinetic_energy_and_motion": "P 100%"}, {"frequency_cm-1": 281, "symmetry": "E", "allowed_in": "Raman and infrared", "gruneisen_parameter": 1.24, "slope_cm-1_per_GPa": 5.0, "kinetic_energy_and_motion": "Mg 51%, P 23%"}, {"frequency_cm-1": 295, "symmetry": "B", "allowed_in": "Raman and infrared", "gruneisen_parameter": 1.0, "slope_cm-1_per_GPa": 4.2, "kinetic_energy_and_motion": "P 35%, Mg 31%, Sn 21%"}, {"frequency_cm-1": 303, "symmetry": "A", "allowed_in": "Raman", "gruneisen_parameter": 1.18, "slope_cm-1_per_GPa": 5.1, "kinetic_energy_and_motion": "P 100%"}, {"frequency_cm-1": 327, "symmetry": "E", "allowed_in": "Raman and infrared", "gruneisen_parameter": 1.78, "slope_cm-1_per_GPa": 8.3, "kinetic_energy_and_motion": "P 52%, Mg 44%"}, {"frequency_cm-1": 337, "symmetry": "B", "allowed_in": "Raman and infrared", "gruneisen_parameter": 1.19, "slope_cm-1_per_GPa": 5.7, "kinetic_energy_and_motion": "P 60%, Mg 36%"}, {"frequency_cm-1": 352, "symmetry": "E", "allowed_in": "Raman and infrared", "gruneisen_parameter": 1.47, "slope_cm-1_per_GPa": 7.4, "kinetic_energy_and_motion": "P 62%, Mg 33%"}, {"frequency_cm-1": 358, "symmetry": "A", "allowed_in": "Raman", "gruneisen_parameter": 1.2, "slope_cm-1_per_GPa": 6.1, "kinetic_energy_and_motion": "P 100%"}, {"frequency_cm-1": 378, "symmetry": "B", "allowed_in": "Raman and infrared", "gruneisen_parameter": 1.4, "slope_cm-1_per_GPa": 7.6, "kinetic_energy_and_motion": "P 68%, Mg 30%"}, {"frequency_cm-1": 450, "symmetry": "B", "allowed_in": "Raman and infrared", "gruneisen_parameter": 1.23, "slope_cm-1_per_GPa": 7.9, "kinetic_energy_and_motion": "Si 54%, P 46%; stretches Si–P"}, {"frequency_cm-1": 461, "symmetry": "E", "allowed_in": "Raman and infrared", "gruneisen_parameter": 1.31, "slope_cm-1_per_GPa": 8.6, "kinetic_energy_and_motion": "Si 57%, P 42%; stretches Si–P"}], "bulk_modulus_GPa": 70, "percent_change_of_axes_for_1_percent_of_volume": {"a": 0.3, "c": 0.4}}, "structure": {"cell": {"a": 5.8, "c": 10.888}, "sites": [["Mg", "2a", 0, 0, 0], ["Mg", "2c", 0, 0.5, 0.25], ["Sn", "2b", 0, 0, 0.5], ["Si", "2d", 0, 0.5, 0.75], ["P", "8g", 0.2287, 0.273, 0.8661]], "relaxed_in": "r²SCAN", "starting_structure": "a calculated one from the Open Quantum Materials Database"}, "ground_state": {"method": "r²SCAN", "program": "dft", "energy_above_hull_meV_per_atom": 4, "magnetic_order": "none"}, "notes_on_the_results": {"notes": ["A separate calculation of its harmonic spectrum, by frozen waves, found no imaginary mode at its own wavevectors."]}, "run_times": {"this_property": ["r²SCAN relaxation in a fixed cell, 7 runs (8 atoms, 200 k-points): from 6 s to 10 s (both of those: 3 steps) on 16 vCPUs (AMD EPYC), summing to 52 s.", "r²SCAN DFPT Γ-point phonons with their ground state, 3 runs (8 atoms, 75 k-points): 10 to 14 s each on 16 vCPUs (AMD EPYC), summing to 35 s.", "Together these used 23 vCPU-minutes."]}}